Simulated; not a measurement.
{"formula": "Cu3Au8", "space_group": "C2/m", "property": "Bader charges", "method": {"name": "r²SCAN, with Bader's analysis of the density", "program": "our DFT code", "known_error": "In our tests on over 100 crystals, our DFT code's and VASP's mean charges of an element differed by 0.01 e in the median, and by about 0.3 e at most, in perchlorates, where our DFT code's match a calculation with all the electrons."}, "notes": ["Sites are numbered by element in the order of the structure's list, and are given only where an element's atoms differ by 0.05 e or more.", "A Bader charge is not an oxidation state: in a salt it's usually smaller, and in an alloy it also counts how the atoms share the space.", "Our own script averages the atoms' charges, and gives any maximum of the density on a bond between two like atoms of a non-metal or metalloid to those atoms.", "Electrons between the atoms, as in an electride, count as an atom's unless the density has a maximum there.", "The values leave out spin–orbit coupling."], "values": {"mean_charges_e": {"Cu": 0.42, "Au": -0.16}, "charges_of_unlike_sites_e": {"Au1": -0.14, "Au2": -0.14, "Au3": -0.2, "Au4": -0.15}, "mean_basin_volumes_Å3": {"Cu": 11.4, "Au": 17.8}}, "structure": {"cell": {"a": 9.19, "b": 3.79, "c": 10.549, "beta": 106.18}, "sites": [["Cu", "2a", 0, 0, 0], ["Cu", "4i", 0.0895, 0, 0.6326], ["Au", "4i", 0.1917, 0, 0.2773], ["Au", "4i", 0.2819, 0, 0.9129], ["Au", "4i", 0.3718, 0, 0.5449], ["Au", "4i", 0.4556, 0, 0.1842]], "relaxed_in": "r²SCAN", "starting_structure": "a calculated one from the Alexandria database"}, "ground_state": {"method": "r²SCAN", "program": "our DFT code", "energy_above_hull_meV_per_atom": 21, "magnetic_order": "none"}, "run_times": {"this_property": ["Our DFT code, r²SCAN single point with Bader charges (11 atoms, 540 k-points): 20 s on 16 vCPUs (Intel Xeon)."]}}